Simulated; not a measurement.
{"formula": "C14H13N5OZn", "space_group": "P-1", "property": "orbital make-up of the electronic states", "method": {"name": "r²SCAN+rVV10, with Löwdin's projections of the states", "program": "our DFT code", "known_error": "In our tests on 61 crystals, our DFT code and VASP agreed within 0.05 eV on a centre and 1 point on a share nine times in ten, but another choice of orbitals often changes a share by 10 to 60% of itself, and typically moves a centre by 0.1 eV, or by 0.3 for an early metal's d and 0.7 for a metal's p."}, "notes": ["Our DFT code projects the states on free atoms' orbitals, made orthogonal by Löwdin's method, and our own script averages over energy, so counts and shares are approximate.", "A shell's centre is the mean energy of the middle 80% of its filled states, over all its element's atoms, and its marks are the means around their 10% and 90% points. Its count includes its share of the bonds, so a formally empty shell has one too.", "In our tests against measurement (in arXiv:1505.05245 and arXiv:2007.11150), r²SCAN put the d states of Zn and Cd 1.6 to 3.2 eV too high.", "Energies are from the valence-band top, and states are counted down to −12 eV, or −17 for Zn 3d. A shell may have gaps between its marks, so its centre is a mean and needn't be a level. Weight in a distant band can pull a mark far out, and the centre too.", "The shares of the highest filled and the lowest empty state are means over any states that are degenerate with them. Those within 0.3 eV can differ, since a flatter band nearby can outweigh that state.", "The rest of the states lies in shells that aren't named, such as most elements' outer s, or in no orbital, as between the atoms. Most metals' empty p shells aren't projected on, so their neighbours' counts and shares take in part of that weight.", "The remaining notes are on the crystal's structure and ground state.", "r²SCAN makes azides too stable beside N₂. So an azide can seem stable though the real one would release energy by giving off N₂.", "The gap in r²SCAN+rVV10 is typically 20 to 30% too narrow, by our tests."], "caution": "Some of these results are doubtful; see the notes after them.", "structure": {"cell": {"a": 6.044, "b": 10.413, "c": 11.253, "alpha": 67.3, "beta": 87.41, "gamma": 79.67}, "sites": [["Zn", "2i", 0.2431, 0.0493, 0.0248], ["C", "2i", 0.0164, 0.9541, 0.7317], ["C", "2i", 0.0538, 0.3045, 0.2496], ["C", "2i", 0.0652, 0.773, 0.6476], ["C", "2i", 0.1022, 0.9043, 0.6385], ["C", "2i", 0.1331, 0.2477, 0.1589], ["C", "2i", 0.2738, 0.3252, 0.049], ["C", "2i", 0.3038, 0.3358, 0.8368], ["C", "2i", 0.307, 0.3853, 0.6077], ["C", "2i", 0.3401, 0.2843, 0.7344], ["C", "2i", 0.3462, 0.3489, 0.502], ["C", "2i", 0.4171, 0.1389, 0.7567], ["C", "2i", 0.4281, 0.2072, 0.5234], ["C", "2i", 0.4662, 0.1054, 0.6471], ["C", "2i", 0.4946, 0.679, 0.8977], ["O", "2i", 0.4421, 0.0379, 0.8726], ["N", "2i", 0.0946, 0.8701, 0.0876], ["N", "2i", 0.0986, 0.1207, 0.1692], ["N", "2i", 0.1592, 0.7454, 0.1348], ["N", "2i", 0.2109, 0.6239, 0.1796], ["N", "2i", 0.3012, 0.2578, 0.9569], ["H", "2i", 0.0388, 0.056, 0.7293], ["H", "2i", 0.0884, 0.407, 0.2389], ["H", "2i", 0.1278, 0.7325, 0.5746], ["H", "2i", 0.1941, 0.9682, 0.56], ["H", "2i", 0.1894, 0.4361, 0.0034], ["H", "2i", 0.2489, 0.4951, 0.5938], ["H", "2i", 0.2793, 0.4511, 0.8064], ["H", "2i", 0.3171, 0.4289, 0.4053], ["H", "2i", 0.3934, 0.6215, 0.9763], ["H", "2i", 0.4094, 0.7886, 0.8537], ["H", "2i", 0.4611, 0.1766, 0.4415], ["H", "2i", 0.4712, 1.0046, 0.3367], ["H", "2i", 0.4869, 0.3692, 0.1737]], "relaxed_in": "r²SCAN+rVV10", "starting_structure": "a measured one from the Crystallography Open Database"}, "values": {"filled_shells": {"Zn 3d": {"electrons_per_atom": 10.0, "centre_eV": -4.79, "lower_mark_eV": -6.2, "upper_mark_eV": -3.2}, "C 2p": {"electrons_per_atom": 2.8, "centre_eV": -5.34, "lower_mark_eV": -9.7, "upper_mark_eV": -1.7}, "O 2p": {"electrons_per_atom": 4.9, "centre_eV": -3.7, "lower_mark_eV": -7.7, "upper_mark_eV": -0.4}, "N 2p": {"electrons_per_atom": 3.4, "centre_eV": -4.57, "lower_mark_eV": -8.2, "upper_mark_eV": -0.6}, "H 1s": {"electrons_per_atom": 0.7, "centre_eV": -6.02, "lower_mark_eV": -10.1, "upper_mark_eV": -3.4}}, "shares_within_0.3_eV_of_the_valence_band_top_percent": {"C 2p": 49, "N 2p": 22, "O 2p": 22, "Zn 3d": 4, "H 1s": 1, "the rest": 2}, "shares_within_0.3_eV_of_the_conduction_band_bottom_percent": {"C 2p": 70, "N 2p": 22, "O 2p": 2, "H 1s": 1, "the rest": 5}, "shares_of_the_highest_filled_state_percent": {"C 2p": 46, "N 2p": 24, "O 2p": 24, "Zn 3d": 4, "the rest": 2}, "shares_of_the_lowest_empty_state_percent": {"C 2p": 72, "N 2p": 21, "O 2p": 1, "H 1s": 1, "the rest": 5}}, "ground_state": {"method": "r²SCAN+rVV10", "program": "our DFT code", "energy_above_hull_meV_per_atom": 234, "magnetic_order": "none"}, "notes_on_the_results": {"notes": ["What a shell has below the lowest energy that is counted, as in the 2s bands of N, O and F, is left out, so its count can be short. That limit may run through a band here, so the marks and centres of H 1s may depend on it.", "The remaining notes are on the crystal's structure and ground state.", "Its volume ends 5% smaller than in the measured structure from which it began. The calculation leaves out thermal and zero-point expansion."]}, "run_times": {"this_property": ["Our DFT code, r²SCAN+rVV10 single point with density of states (68 atoms, 45 k-points, 360-point k-mesh for the density of states): 3.5 min on 16 vCPUs (AMD EPYC)."]}}